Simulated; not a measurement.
{"formula": "CaLaF5", "space_group": "C2/c", "property": "electric field gradients and quadrupole couplings", "method": {"name": "r²SCAN", "program": "dft", "known_error": "In our tests on 74 crystals, 83 quadrupole couplings of various elements lay typically 10% from the measured ones, and within 25% four times in five, though small ones can be far off."}, "notes": ["The gradients are for atoms at rest. Vzz is the tensor's principal value of largest size. A coupling is the size of eQVzz/h, for the isotope's tabulated quadrupole moment Q (Stone, IAEA, INDC(NDS)-0833, 2021). A site's number counts its element's sites in the structure's order.", "The remaining notes are on the crystal's structure and ground state.", "The gap of a halide in r²SCAN is typically 25 to 35% too narrow, by our tests."], "caution": "Some of these results are doubtful; see the notes after them.", "structure": {"cell": {"a": 4.362, "b": 15.895, "c": 5.716, "beta": 93.58}, "sites": [["Ca", "4e", 0, 0.1854, 0.25], ["La", "4e", 0, 0.4209, 0.25], ["F", "4e", 0, 0.8647, 0.25], ["F", "8f", -0.0005, 0.3005, -0.0089], ["F", "8f", 0.2482, 0.4507, 0.624]], "relaxed_in": "r²SCAN", "starting_structure": "a guess, made by putting other elements into a structure that a learned potential had relaxed, and scaling its cell"}, "values": {"sites": {"Ca": {"Vzz_1e21_V_per_m2": 2.07, "asymmetry": 0.33, "isotope": "43Ca", "quadrupole_coupling_size_MHz": 2.04, "highest_NQR_line_MHz": 0.433}, "La": {"Vzz_1e21_V_per_m2": 15.4, "asymmetry": 0.36, "Vzz_axis": "at 54° to its shortest bond (to F)", "isotope": "139La", "quadrupole_coupling_size_MHz": 76.9, "highest_NQR_line_MHz": 16.3}, "F1": {"Vzz_1e21_V_per_m2": -2.15, "asymmetry": 0.41}, "F2": {"Vzz_1e21_V_per_m2": 1.03, "asymmetry": 0.49}, "F3": {"Vzz_1e21_V_per_m2": -3.11, "asymmetry": 0.84}}}, "ground_state": {"method": "r²SCAN", "program": "dft", "energy_above_hull_meV_per_atom": 142, "magnetic_order": "none"}, "notes_on_the_results": {"notes": ["Where the asymmetry is near 1, Vzz's sign and axis say little."]}, "run_times": {"this_property": ["r²SCAN single point with electric field gradients (14 atoms, 216 k-points): 8 s on 16 vCPUs (AMD EPYC)."]}}